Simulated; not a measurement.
{"formula": "YSc4Sb5", "space_group": "Immm", "property": "electric field gradients and quadrupole couplings", "method": {"name": "r²SCAN+rVV10", "program": "dft", "known_error": "In our tests on 74 crystals, 83 quadrupole couplings of various elements lay typically 10% from the measured ones, and within 25% four times in five, though small ones can be far off."}, "notes": ["The gradients are for atoms at rest. Vzz is the tensor's principal value of largest size. A coupling is the size of eQVzz/h, for the isotope's tabulated quadrupole moment Q (Stone, IAEA, INDC(NDS)-0833, 2021). A site's number counts its element's sites in the structure's order.", "Spin–orbit coupling is left out, which can move the gradients at and beside Sb. In our tests it moved some heavy elements' by next to nothing, and Bi's in Bi₂Se₃ by over half."], "caution": "Some of these results are doubtful; see the notes after them.", "values": {"sites": {"Y": {"Vzz_1e21_V_per_m2": -2.13, "asymmetry": 0.13}, "Sc1": {"Vzz_1e21_V_per_m2": 0.7, "asymmetry": 0.06, "isotope": "45Sc", "quadrupole_coupling_size_MHz": 3.72, "highest_NQR_line_MHz": 0.798}, "Sc2": {"Vzz_1e21_V_per_m2": 0.17, "asymmetry": 0.26, "isotope": "45Sc", "quadrupole_coupling_size_MHz": 0.881, "highest_NQR_line_MHz": 0.188}, "Sb1": {"Vzz_1e21_V_per_m2": -6.96, "asymmetry": 0.04, "Vzz_axis": "along b (towards a neighbouring Y)", "isotope": "121Sb", "quadrupole_coupling_size_MHz": 91.4, "highest_NQR_line_MHz": 27.4}, "Sb2": {"Vzz_1e21_V_per_m2": 3.38, "asymmetry": 0.09, "Vzz_axis": "along b (towards a neighbouring Sc)", "isotope": "121Sb", "quadrupole_coupling_size_MHz": 44.4, "highest_NQR_line_MHz": 13.3}, "Sb3": {"Vzz_1e21_V_per_m2": 1.52, "asymmetry": 0.01, "Vzz_axis": "along b (towards a neighbouring Sc)", "isotope": "121Sb", "quadrupole_coupling_size_MHz": 19.9, "highest_NQR_line_MHz": 5.97}}}, "structure": {"cell": {"a": 4.19, "b": 5.945, "c": 20.922}, "sites": [["Y", "2a", 0, 0, 0], ["Sc", "4i", 0, 0, 0.2029], ["Sc", "4i", 0, 0, 0.3997], ["Sb", "2d", 0.5, 0, 0.5], ["Sb", "4j", 0.5, 0, 0.1059], ["Sb", "4j", 0.5, 0, 0.301]], "relaxed_in": "r²SCAN+rVV10", "starting_structure": "a calculated one from the Alexandria database"}, "ground_state": {"method": "r²SCAN+rVV10", "program": "dft", "energy_above_hull_meV_per_atom": 14, "magnetic_order": "none"}, "notes_on_the_results": {"notes": ["By Löwdin's projections, Sb1's p orbital along the axis of Vzz holds 1.36 electrons, and the two across it 1.35 each on average; Sb2's p orbital along the axis of Vzz holds 1.34 electrons, and the two across it 1.35 each on average; Sb3's p orbital along the axis of Vzz holds 1.36 electrons, and the two across it 1.36 each on average. These counts move charge from anions to cations, so they compare only between sites with like neighbours, and to about 0.03 electron. In our tests an imbalance of under 0.2 electron followed the gradient poorly.", "At Y, Sc1 and Sc2, a coarser mesh of k-points may change the gradient by up to a quarter, or by 0.04 × 10²¹ V/m² where it is small."]}, "run_times": {"this_property": ["r²SCAN+rVV10 single point with electric field gradients, 2 runs (10 atoms): 19 s (675 k-points) and 29 s (1,620 k-points) on 16 vCPUs (AMD EPYC).", "r²SCAN+rVV10 single point (10 atoms, 336 k-points): 16 s on 16 vCPUs (AMD EPYC).", "Together these used 17 vCPU-minutes."]}}